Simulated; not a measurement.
{"formula": "SrGe4O9", "space_group": "P321", "property": "lattice thermal conductivity", "of": {"temperature_K": 600}, "method": {"name": "the phonons' Boltzmann equation with three-phonon, four-phonon and isotope scattering, and wave-like tunnelling between branches, on forces from r²SCAN", "program": "The DFT code, phono3py 4.13 and FourPhonon 1.3, with our own scripts for the force constants", "known_error": "In our test of r²SCAN near 300 K on 7 crystals with such strongly damped phonons, it was typically a factor of 1.4 from the measured value, and mostly too low."}, "notes": ["The conductivity is a mean over directions, for the perfect lattice as it is at 0 K, whether or not that survives to this temperature.", "The force constants were fitted to the forces in 48 randomly displaced supercells, with Born charges found by perturbation theory with r²SCAN.", "The strongest bonds set the cubic forces' share, which says little of a loosely held atom.", "The carriers' medians are weighted by the heat that each mode carries, and that of the free path needn't be the product of the other two. These medians follow whichever modes still carry the heat, so more scattering can raise them.", "The carriers' speed along a direction is only its part that way, and the figures that name no direction are of the mean.", "Branches are counted from the lowest at each wavevector.", "The phonons' mesh has 81 wavevectors, and a listed mode's share of the heat is that of all its equivalent wavevectors together. The modes nearest Γ also stand for the longer waves that the mesh misses, so their shares, and those of the lowest frequencies, depend on the mesh. The four-phonon rates are sampled at random, so the lifetime and share of a mode that is scattered mostly that way can be far off.", "Tunnelling between branches is in the conductivity, and is left out of the shares of the heat and of the medians. Tunnelling isn't calculated again for any figure in grains, with one isotope or without four-phonon scattering.", "The grains' walls are taken to scatter every phonon.", "Wavevectors q are in the reciprocal axes of the conventional cell.", "The remaining notes are on the crystal's structure and ground state.", "The gap in r²SCAN is typically 20 to 30% too narrow, by our tests."], "caution": "Some of these results are doubtful; see the notes after them.", "values": {"conductivity_W_per_m_K": 1.4, "conductivity_by_axis_W_per_m_K": {"a": 0.98, "b": 0.98, "c": 2.3}, "isotopically_pure_conductivity_W_per_m_K": 1.4, "conductivity_in_100_nm_grains_W_per_m_K": 1.4, "lattice_thermal_diffusivity_mm2_per_s": 0.49, "isochoric_heat_capacity_MJ_per_m3_K": 2.93, "heat_carriers": {"median_free_path_nm": 1.5, "median_speed_km_per_s": 1.8, "median_lifetime_ps": 0.91, "percent_of_heat_capacity_that_carries_half_the_heat": 4.4}, "heat_carriers_along_the_best_direction": {"median_speed_km_per_s": 1.7, "median_lifetime_ps": 0.78, "percent_of_heat_capacity_that_carries_half_the_heat": 4.2}, "heat_carriers_along_the_worst_direction": {"median_speed_km_per_s": 1.2, "median_lifetime_ps": 1.6, "percent_of_heat_capacity_that_carries_half_the_heat": 0.41}, "frequency_below_which_heat_is_carried_cm-1": {"50%": 121, "90%": 383}, "percent_of_heat_by_frequency_cm-1": {"0 to 100": 46, "100 to 200": 15, "200 to 300": 17, "300 to 400": 13, "400 to 500": 3, "500 to 600": 1, "over 600": 5}, "percent_of_heat_by_branch": {"1": 8, "2": 16, "3": 5, "4": 1, "5": 2, "6": 6, "7 to 126": 62}, "modes_that_carry_the_most_heat": [{"branch": 2, "at": "q = (1/3, 0, 0)", "equivalent_wavevectors": 6, "frequency_cm-1": 31, "speed_km_per_s": 2.6, "lifetime_ps": 4.1, "percent_of_heat": 5.5}, {"branch": 6, "at": "q = (1/3, 0, 0)", "equivalent_wavevectors": 6, "frequency_cm-1": 59, "speed_km_per_s": 3.3, "lifetime_ps": 1.8, "percent_of_heat": 3.7}, {"branch": 2, "at": "q = (0, 0, 1/9)", "equivalent_wavevectors": 2, "frequency_cm-1": 25, "speed_km_per_s": 3.0, "lifetime_ps": 9.4, "percent_of_heat": 3.4}, {"branch": 1, "at": "q = (0, 0, 1/9)", "equivalent_wavevectors": 2, "frequency_cm-1": 20, "speed_km_per_s": 2.5, "lifetime_ps": 12, "percent_of_heat": 3.1}, {"branch": 2, "at": "q = (1/3, 0, 1/9)", "equivalent_wavevectors": 6, "frequency_cm-1": 40, "speed_km_per_s": 2.7, "lifetime_ps": 2.7, "percent_of_heat": 3.0}, {"branch": 2, "at": "q = (0, 1/3, 1/9)", "equivalent_wavevectors": 6, "frequency_cm-1": 42, "speed_km_per_s": 2.6, "lifetime_ps": 2.7, "percent_of_heat": 2.8}, {"branch": 3, "at": "q = (0, 1/3, 1/9)", "equivalent_wavevectors": 6, "frequency_cm-1": 47, "speed_km_per_s": 2.2, "lifetime_ps": 1.9, "percent_of_heat": 1.4}, {"branch": 9, "at": "q = (0, 0, 2/9)", "equivalent_wavevectors": 2, "frequency_cm-1": 90, "speed_km_per_s": 3.3, "lifetime_ps": 2.7, "percent_of_heat": 1.0}], "heat_capacity_weighted_anharmonic_linewidth_percent_of_frequency": 4.6, "cubic_forces_at_classical_thermal_displacements_percent_of_harmonic": 19, "four_phonon_percent_of_heat_carrying_phonons_scattering": 18, "tunnelling_percent_of_conductivity": 55}, "structure": {"cell": {"a": 11.376, "c": 4.77}, "sites": [["Sr", "3e", 0.3273, 0, 0], ["Ge", "1a", 0, 0, 0], ["Ge", "2d", "1/3", "2/3", 0.1077], ["Ge", "3f", 0.8204, 0, 0.5], ["Ge", "6g", 0.1499, 0.659, 0.6008], ["O", "3f", 0.5111, 0, 0.5], ["O", "6g", 0.0608, 0.1545, 0.237], ["O", "6g", 0.1101, 0.785, 0.7057], ["O", "6g", 0.1799, 0.5776, 0.8787], ["O", "6g", 0.2499, 0.5106, 0.3287]], "relaxed_in": "r²SCAN", "starting_structure": "a measured one from the Crystallography Open Database"}, "ground_state": {"method": "r²SCAN", "program": "dft", "energy_above_hull_meV_per_atom": 0, "magnetic_order": "none"}, "notes_on_the_results": {"notes": ["The conductivity would be 18% higher without four-phonon scattering, and 1% lower in the relaxation-time approximation.", "Our own correction for the longest sound waves, which phono3py's mesh samples poorly, gives 4% of the conductivity.", "At 600 K its phonons are strongly damped. Heat then also shifts their frequencies, which is left out, and can change the value by a third or more.", "A separate calculation of its harmonic spectrum, by frozen waves, found no imaginary mode at its own wavevectors."]}, "run_times": {"this_property": ["Drawing of randomly displaced supercells: 4 s on 4 vCPUs (AMD EPYC).", "r²SCAN single point, 50 runs: from 10 s (168 atoms, 1 k-point) to 59 s (210 atoms, 4 k-points) on 16 vCPUs (AMD EPYC), summing to 21 min.", "r²SCAN single point, 2 runs (126 atoms, 1 k-point): 18 to 22 s each on 4 vCPUs (AMD EPYC).", "r²SCAN DFPT permittivity and Born charges with their ground state (42 atoms, 20 k-points, 20-point k-mesh for the density and further k-points of its own for the field's response): 75 s on 16 vCPUs (AMD EPYC).", "phono3py and FourPhonon, phonon Boltzmann transport with three-phonon scattering and randomly sampled four-phonon processes, after a fit of force constants to given forces (42 atoms, 81 three-phonon q-points): 7.5 min on 16 vCPUs (AMD EPYC).", "Together these used 8.0 vCPU-hours."]}}